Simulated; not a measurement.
{"material": "amorphous SiO₂/largely crystalline HfO₂ with an oxide layer of 50% Gd and 50% Zr", "family": "dipole layers between amorphous silica and largely crystalline hafnia", "design": {"dopant": "Gd", "codopant": "Zr", "share": 50}, "added_cations_1e14_per_cm2": {"Gd": 3.63, "Zr": 3.63}, "method": "Learned potentials made this structure. NEP89 quenched the two films, and PET-MAD relaxed them, and then, with every mass set to 25 u, melted the middle of the stack at 5000 K, held it at 3200 K for 4.5 ps, cooled it to 1400 K in 9 ps and then to 100 K, and relaxed it. r²SCAN in VASP at 420 eV (PAW, Γ point, dipole correction) then relaxed it for up to 12 steps, towards 0.12 eV/Å. Atoms tagged 0 stayed where the potentials put them, and those tagged 2 moved as one body. A threshold shift is the vacuum step of a blank, which is the same stack with a layer of HfO₂, less this stack's. The learned potential is poor for open 4f shells, so it melted Y in place of Gd, and only the DFT relaxation tells the two apart. There Gd is trivalent, with its 4f electrons held in the core, so their levels are left out of the gap. Our DFT code has no PAW file of Eu, Gd or Yb with 4f in the core, so VASP calculated these cells. The undoped ones are our DFT code's.", "check_against_measurements": "This method missed its check: for six elements, differences between mean shifts were 0.32 V off, where 0.25 was allowed and predicting no change gives 0.44. That supports a large change's direction, and not its size. The other quantities are unchecked. Measured with Gd alone, in other stacks: about −0.35 V from a cap of unknown dose, though +0.11 V without the gate's silicon overlayer (Caraveo-Frescas et al., Applied Physics Letters, 2012). No measured shift was compared for Zr.", "limits": "There is no silicon channel, gate metal or fixed charge, and the layer was put at the interface by hand. The potentials have no explicit long-range electrostatics. PET-MAD's energies favour large dipoles more than r²SCAN's do, so it probably exaggerates differences between layers. The slab's free faces can set its gap. The melt's height is fixed by an assumed volume for each oxide, which the added thickness mostly repeats.", "note": "This is one small glass. Its step scatters from glass to glass by 0.6 to 1.2 V, depending on the layer, so only the mean of many is a prediction. A state's shares are of its weight inside VASP's PAW spheres, and another division would give other shares.", "zero_of_the_shifts": "The blank only adds HfO₂ to HfO₂, which should shift nothing, yet its vacuum step lies 0.26 ± 0.05 V from that of the stack with no layer, for an unknown cause. So the zero of these shifts is unsure by about that much, and those from the blank were mostly more negative than the measured ones. This layer's mean shift is negative from the blank and positive from the stack with no layer, so the calculation doesn't show which way it moves a threshold.", "threshold_shift_of_all_cells_V": {"mean": -0.202, "standard_error": 0.063, "cells": 128, "mean_from_the_stack_with_no_layer": 0.063}, "r2SCAN": {"vacuum_step_hafnia_less_silica_eV": -0.29, "slab_gap_eV": 0.2, "highest_filled_state_shares": {"O": 0.94, "Si": 0.0, "Hf": 0.06, "Gd": 0.0, "Zr": 0.0}, "lowest_empty_state_shares": {"O": 0.54, "Si": 0.46, "Hf": 0.0, "Gd": 0.01, "Zr": 0.0}, "threshold_shift_V": -1.539, "largest_force_left_eV_per_angstrom": 1.477, "dopants": {"Gd": {"effective_coordination_number": 5.34, "oxygen_bond_angstrom": 2.285, "share_of_its_oxygens_on_Si": 0.83, "share_of_its_oxygens_on_Hf": 0.17}, "Zr": {"effective_coordination_number": 4.42, "oxygen_bond_angstrom": 2.038, "share_of_its_oxygens_on_Si": 0.44, "share_of_its_oxygens_on_Hf": 0.38}}, "Si_O_Si_bridges": 38, "oxygens_on_one_Si": 19, "O_O_bonds": 0}, "structure_from_the_learned_potentials": {"cell_angstrom": [10.5, 10.5, 29.0], "elements": "O O Si O O Si O O O O Si Si O Si O O Si Si Si O Si O O O Si Si O O O O Si Si O O O O Si O O O O O Si O Si Si O Si O O O O Si O O O O O O O O Si O Si Si Si O O Si O O O O O Hf O O O O O O Hf Hf Hf Hf O Hf Hf O O O O O O O Hf O Hf O O O O O O Hf O Hf Hf O O Hf O Hf O O O O O Hf Hf Hf O O Hf O O O Hf O O O Hf Hf O O Hf O O O O Hf Hf O O O O Gd Gd Zr O Zr O Zr O O O O Gd O Zr O O Gd O O O", "tags": "1001110011011110011100101001010001101000000101000011000101100111111101012112212121111221111122222121122112221122212211111111222211122122121122221111111111111111111111", "positions_angstrom": [[9.53, 5.493, 12.231], [4.109, 6.675, 7.317], [1.584, 4.051, 7.84], [6.83, 1.877, 11.854], [5.859, 6.851, 11.082], [3.172, 3.655, 10.361], [2.352, 7.379, 5.564], [8.678, 5.124, 7.458], [2.573, 3.363, 11.889], [10.027, 2.429, 12.415], [1.629, 8.667, 6.285], [6.175, 7.855, 12.348], [4.315, 4.75, 10.599], [1.458, 9.104, 9.403], [9.392, 4.235, 14.444], [1.655, 8.47, 7.911], [7.398, 9.168, 8.373], [0.73, 6.713, 15.196], [9.201, 9.372, 10.719], [2.077, 2.793, 14.299], [3.836, 0.393, 6.142], [2.869, 3.189, 7.372], [4.139, 6.138, 16.097], [0.127, 3.354, 7.676], [5.577, 2.418, 14.822], [7.943, 5.652, 6.094], [7.91, 9.407, 5.274], [4.546, 10.408, 10.488], [6.96, 10.434, 7.453], [4.499, 3.256, 13.837], [5.672, 6.67, 7.737], [6.789, 10.482, 5.832], [5.194, 10.15, 5.592], [3.735, 2.272, 9.79], [7.447, 7.038, 13.202], [5.534, 3.272, 6.499], [3.189, 2.467, 13.173], [0.074, 8.82, 5.797], [6.182, 8.06, 8.433], [6.534, 6.389, 6.406], [7.602, 4.289, 5.221], [2.514, 9.981, 5.89], [3.943, 3.288, 6.143], [10.382, 9.328, 9.615], [9.007, 8.393, 5.999], [3.399, 7.576, 16.411], [3.984, 0.674, 7.748], [2.973, 6.073, 6.311], [8.116, 2.613, 7.124], [3.692, 1.853, 5.388], [2.148, 0.114, 9.486], [1.905, 4.191, 9.457], [9.042, 3.619, 7.972], [3.614, 4.779, 5.489], [7.008, 1.477, 5.188], [7.02, 4.51, 10.947], [8.846, 6.849, 5.446], [9.93, 9.361, 16.449], [9.355, 8.033, 11.623], [8.65, 8.45, 7.598], [5.913, 5.393, 8.705], [3.672, 0.698, 9.366], [4.203, 8.96, 16.453], [9.05, 6.932, 12.751], [10.184, 0.815, 12.767], [5.826, 5.371, 10.373], [7.374, 9.334, 15.902], [6.944, 3.3, 14.739], [7.038, 2.917, 5.958], [7.861, 9.557, 9.82], [1.665, 5.462, 7.062], [6.938, 9.262, 12.104], [0.351, 5.944, 23.806], [6.515, 9.502, 19.853], [2.406, 4.159, 19.683], [7.991, 7.686, 21.797], [5.271, 0.69, 21.992], [9.248, 2.352, 16.558], [8.036, 2.434, 23.751], [8.891, 0.543, 18.196], [0.346, 2.444, 23.811], [5.036, 9.599, 18.211], [2.333, 7.715, 19.755], [10.341, 5.932, 18.531], [5.035, 5.895, 18.407], [0.344, 9.447, 23.812], [6.744, 4.185, 23.378], [7.512, 7.723, 19.718], [9.068, 9.395, 20.163], [3.848, 9.333, 19.946], [1.94, 7.734, 15.64], [3.3, 7.254, 18.05], [7.991, 4.183, 21.793], [8.036, 9.431, 23.757], [5.27, 4.19, 21.988], [1.493, 7.696, 23.383], [0.021, 0.692, 21.995], [2.398, 0.741, 19.669], [2.741, 7.701, 21.796], [3.869, 2.504, 20.115], [3.717, 1.034, 12.721], [7.991, 0.682, 21.799], [5.27, 7.693, 21.99], [8.919, 4.359, 18.122], [5.06, 2.431, 18.374], [0.019, 7.695, 21.996], [4.155, 2.441, 22.278], [6.742, 7.686, 23.381], [4.818, 2.64, 16.245], [6.524, 5.92, 19.918], [1.491, 0.695, 23.386], [8.04, 5.93, 23.752], [9.407, 2.44, 22.28], [6.224, 4.2, 18.076], [5.594, 2.438, 23.806], [2.787, 9.446, 23.756], [3.645, 4.149, 18.051], [0.959, 4.17, 18.053], [7.623, 4.217, 19.685], [10.316, 9.488, 18.518], [10.261, 2.446, 18.38], [1.309, 2.473, 19.926], [8.764, 7.662, 18.144], [7.599, 0.688, 19.696], [2.742, 4.193, 21.792], [2.792, 5.945, 23.747], [2.789, 2.448, 23.754], [9.409, 5.939, 22.279], [7.479, 6.022, 16.108], [3.73, 0.79, 18.184], [3.888, 5.898, 20.114], [9.405, 9.442, 22.283], [6.74, 0.685, 23.383], [6.543, 2.448, 19.875], [5.598, 5.939, 23.802], [4.159, 5.942, 22.274], [9.078, 5.945, 20.155], [0.021, 4.19, 21.994], [1.316, 5.874, 19.982], [9.092, 2.471, 20.057], [1.496, 4.193, 23.381], [4.154, 9.442, 22.281], [5.594, 9.438, 23.809], [2.742, 0.699, 21.799], [1.127, 0.12, 12.759], [5.895, 0.937, 14.343], [7.991, 3.517, 12.569], [2.887, 9.477, 12.129], [8.319, 4.195, 16.002], [1.325, 9.515, 19.995], [8.686, 0.36, 15.972], [10.262, 6.265, 16.426], [8.443, 7.711, 16.084], [1.559, 5.459, 14.612], [4.74, 8.408, 12.904], [2.122, 8.257, 10.576], [9.974, 7.307, 14.186], [3.141, 4.182, 15.82], [0.908, 0.74, 18.174], [5.813, 0.39, 12.303], [0.804, 7.721, 18.388], [9.365, 0.615, 14.171], [0.614, 4.153, 13.093], [9.276, 0.191, 11.586], [5.962, 7.692, 18.228], [6.253, 0.747, 17.999]]}, "structure_after_r2SCAN": {"cell_angstrom": [10.5, 10.5, 29.0], "elements": "O O Si O O Si O O O O Si Si O Si O O Si Si Si O Si O O O Si Si O O O O Si Si O O O O Si O O O O O Si O Si Si O Si O O O O Si O O O O O O O O Si O Si Si Si O O Si O O O O O Hf O O O O O O Hf Hf Hf Hf O Hf Hf O O O O O O O Hf O Hf O O O O O O Hf O Hf Hf O O Hf O Hf O O O O O Hf Hf Hf O O Hf O O O Hf O O O Hf Hf O O Hf O O O O Hf Hf O O O O Gd Gd Zr O Zr O Zr O O O O Gd O Zr O O Gd O O O", "tags": "1001110011011110011100101001010001101000000101000011000101100111111101012112212121111221111122222121122112221122212211111111222211122122121122221111111111111111111111", "positions_angstrom": [[9.428, 5.45, 12.121], [4.109, 6.675, 7.317], [1.584, 4.051, 7.84], [6.809, 1.873, 11.648], [5.764, 6.8, 11.065], [3.194, 3.556, 10.375], [2.352, 7.379, 5.564], [8.678, 5.124, 7.458], [2.575, 3.318, 11.865], [9.979, 2.424, 12.197], [1.629, 8.667, 6.285], [6.053, 7.771, 12.364], [4.364, 4.622, 10.58], [1.447, 9.024, 9.428], [9.319, 4.163, 14.324], [1.655, 8.47, 7.911], [7.398, 9.168, 8.373], [0.443, 6.542, 15.282], [9.152, 9.311, 10.754], [1.991, 2.613, 14.223], [3.836, 0.393, 6.142], [2.869, 3.189, 7.372], [3.868, 6.091, 16.168], [0.127, 3.354, 7.676], [5.513, 2.417, 14.788], [7.943, 5.652, 6.094], [7.91, 9.407, 5.274], [4.57, 10.261, 10.428], [6.96, 10.434, 7.453], [4.418, 3.247, 13.81], [5.672, 6.67, 7.737], [6.789, 10.482, 5.832], [5.194, 10.15, 5.592], [3.715, 2.157, 9.804], [7.309, 6.896, 13.147], [5.534, 3.272, 6.499], [3.15, 2.388, 13.131], [0.074, 8.82, 5.797], [6.182, 8.06, 8.433], [6.534, 6.389, 6.406], [7.602, 4.289, 5.221], [2.514, 9.981, 5.89], [3.943, 3.288, 6.143], [10.376, 9.244, 9.695], [9.007, 8.393, 5.999], [3.078, 7.507, 16.472], [3.984, 0.674, 7.748], [2.973, 6.073, 6.311], [8.116, 2.613, 7.124], [3.692, 1.853, 5.388], [2.153, 0.018, 9.487], [1.963, 4.149, 9.442], [9.042, 3.619, 7.972], [3.614, 4.779, 5.489], [7.008, 1.477, 5.188], [7.103, 4.532, 10.785], [8.846, 6.849, 5.446], [9.673, 9.269, 16.412], [9.246, 7.995, 11.679], [8.65, 8.45, 7.598], [5.913, 5.393, 8.705], [3.678, 0.592, 9.36], [3.828, 8.922, 16.524], [8.902, 6.839, 12.744], [10.154, 0.842, 12.66], [5.82, 5.344, 10.335], [7.187, 9.354, 15.704], [6.846, 3.364, 14.668], [7.038, 2.917, 5.958], [7.834, 9.504, 9.831], [1.665, 5.462, 7.062], [6.822, 9.16, 12.073], [-0.053, 5.883, 23.826], [6.147, 9.44, 19.873], [2.05, 4.09, 19.697], [7.587, 7.625, 21.818], [4.867, 0.629, 22.013], [9.03, 2.33, 16.499], [7.632, 2.373, 23.772], [8.518, 0.477, 18.115], [-0.058, 2.384, 23.832], [4.653, 9.556, 18.28], [1.914, 7.646, 19.775], [9.968, 5.856, 18.578], [4.67, 5.837, 18.452], [-0.06, 9.386, 23.833], [6.339, 4.124, 23.399], [7.142, 7.671, 19.714], [8.689, 9.349, 20.154], [3.452, 9.279, 19.978], [1.598, 7.622, 15.724], [2.92, 7.184, 18.098], [7.587, 4.122, 21.814], [7.631, 9.37, 23.778], [4.866, 4.129, 22.009], [1.089, 7.635, 23.404], [-0.383, 0.631, 22.016], [2.027, 0.686, 19.669], [2.337, 7.64, 21.817], [3.495, 2.444, 20.134], [3.766, 1.012, 12.607], [7.587, 0.621, 21.82], [4.866, 7.632, 22.011], [8.54, 4.281, 18.129], [4.733, 2.358, 18.401], [-0.386, 7.634, 22.017], [3.751, 2.38, 22.298], [6.338, 7.625, 23.402], [4.73, 2.533, 16.21], [6.16, 5.873, 19.925], [1.087, 0.634, 23.407], [7.636, 5.869, 23.772], [9.002, 2.378, 22.301], [5.825, 4.163, 18.134], [5.19, 2.377, 23.826], [2.383, 9.386, 23.777], [3.287, 4.031, 18.042], [0.573, 4.112, 18.119], [7.24, 4.163, 19.685], [9.947, 9.44, 18.508], [9.914, 2.388, 18.411], [0.936, 2.403, 19.936], [8.356, 7.625, 18.101], [7.26, 0.618, 19.672], [2.338, 4.132, 21.813], [2.388, 5.884, 23.768], [2.385, 2.387, 23.775], [9.004, 5.878, 22.3], [7.219, 5.964, 15.975], [3.367, 0.747, 18.196], [3.514, 5.795, 20.13], [9.0, 9.381, 22.304], [6.336, 0.624, 23.404], [6.188, 2.378, 19.867], [5.194, 5.878, 23.823], [3.755, 5.881, 22.295], [8.692, 5.895, 20.162], [-0.384, 4.129, 22.015], [0.94, 5.803, 19.992], [8.711, 2.385, 20.061], [1.092, 4.132, 23.402], [3.75, 9.381, 22.302], [5.189, 9.377, 23.83], [2.337, 0.638, 21.82], [1.101, 0.156, 12.548], [5.948, 0.995, 14.18], [7.937, 3.51, 12.509], [2.934, 9.389, 12.125], [8.26, 4.231, 15.914], [0.941, 9.463, 19.972], [8.561, 0.333, 15.85], [9.884, 6.081, 16.438], [8.136, 7.689, 16.029], [1.322, 5.288, 14.777], [4.624, 8.234, 12.98], [2.154, 8.126, 10.537], [9.779, 7.155, 14.183], [2.98, 4.041, 15.835], [0.537, 0.686, 18.176], [5.826, 0.382, 12.171], [0.383, 7.642, 18.419], [9.407, 0.7, 14.109], [0.594, 4.125, 13.017], [9.136, 0.152, 11.592], [5.587, 7.635, 18.248], [5.879, 0.66, 18.049]]}, "run_times": ["melt and quench of 2 cells with the learned potential PET-MAD, 64 runs (166 atoms): 2,068 to 4,930 s each on 4 vCPUs (AMD EPYC, Intel Xeon).", "r²SCAN relaxation in VASP, 128 runs (166 atoms): 1,004 to 11,550 s each on 16 vCPUs (AMD EPYC, Intel Xeon).", "HSE06 single point in VASP, 4 runs (166 atoms): 1,607 to 2,056 s each on 16 vCPUs (AMD EPYC, Intel Xeon)."]}